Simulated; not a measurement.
{"formula": "C14H28Co3N6O20P4", "space_group": "P-1", "property": "vacancy", "of": {"defect": "C vacancy", "charge": 0}, "method": {"name": "r²SCAN+rVV10 supercell, relaxed in a fixed cell", "program": "dft", "known_error": "In 25 pure metals the vacancy's energy was 0.3 eV from the measured one on average and up to 1.1 eV off, and five vacancies other than O's in compounds with a gap were 0.2 to 1.1 eV too low; no alloy or metallic compound was checked, and of magnetic compounds only two oxides, whose O vacancies were 0.3 and 0.9 eV too high."}, "notes": ["Only the neutral defect was calculated, though in a crystal with a gap a charged one may cost less.", "An element's sites are numbered in the order in which the structure lists them.", "The remaining notes are on the crystal's structure and ground state.", "Without a U, the gap in r²SCAN+rVV10 of a compound with moments on an open d shell can be several times too narrow.", "r²SCAN+rVV10 can choose the wrong magnetic order, or give one to a crystal that really has none."], "structure": {"cell": {"a": 6.417, "b": 8.969, "c": 12.426, "alpha": 75.86, "beta": 80.57, "gamma": 79.67}, "sites": [["N", "2i", -0.0218, 0.33, 0.3566], ["N", "2i", 0.0443, 0.4249, 0.6531], ["N", "2i", 0.2549, 0.5853, 0.9447], ["H", "2i", 0.0303, 0.5075, 0.8738], ["H", "2i", 0.1218, 0.214, 0.6109], ["H", "2i", 0.0425, 0.2147, 0.354], ["H", "2i", 0.1659, 0.3638, 0.9727], ["H", "2i", 0.1543, 0.7144, 0.3804], ["H", "2i", 0.1946, 0.6994, 0.9114], ["H", "2i", 0.2478, 0.1745, 0.8246], ["H", "2i", 0.2614, 0.4292, 0.3478], ["H", "2i", 0.2984, 0.5851, 0.023], ["H", "2i", 0.3539, 0.6819, 0.6404], ["H", "2i", 0.274, 0.1797, 0.1153], ["H", "2i", 0.383, 0.3624, 0.6518], ["H", "2i", 0.3896, 0.5473, 0.8951], ["H", "2i", 0.4808, 0.8441, 0.9233], ["Co", "1a", 0, 0, 0], ["Co", "2i", 0.4368, 0.0233, 0.2883], ["C", "2i", 0.0107, 0.7276, 0.3403], ["C", "2i", 0.0462, 0.8259, 0.2202], ["C", "2i", 0.0899, 0.4842, 0.9546], ["C", "2i", 0.091, 0.4428, 0.3503], ["C", "2i", 0.2341, 0.6095, 0.6447], ["C", "2i", 0.2493, 0.4545, 0.6501], ["C", "2i", 0.476, 0.0893, 0.4923], ["P", "2i", 0.0244, 0.9708, 0.767], ["P", "2i", 0.3198, 0.7848, 0.145], ["O", "2i", 0.0226, 0.1294, 0.114], ["O", "2i", 0.0941, 0.193, 0.854], ["O", "2i", 0.1132, 0.0513, 0.3151], ["O", "2i", 0.258, 0.9482, 0.7243], ["O", "2i", 0.2924, 0.8849, 0.0265], ["O", "2i", 0.3719, 0.6129, 0.1442], ["O", "2i", 0.4108, 0.1935, 0.1344], ["O", "2i", 0.3981, 0.1654, 0.4053], ["O", "2i", 0.4717, 0.8409, 0.2041], ["O", "2i", 0.5175, 0.1461, 0.5678]], "relaxed_in": "r²SCAN+rVV10", "starting_structure": "a measured one from the Crystallography Open Database"}, "values": {"formation_energy_with_its_atom_put_in_its_element_eV": null, "element_as": null, "change_of_net_moment_muB": null}, "ground_state": {"method": "r²SCAN+rVV10", "program": "dft", "energy_above_hull_meV_per_atom": 176, "magnetic_order": "antiferromagnetic"}, "notes_on_the_results": {"notes": ["Its energy isn't settled. Of the 99 atoms over 5.1 Å away, it moves 1 by more than the 0.5 Å that is allowed. The largest such move is H's 1.06 Å, so the supercell may be too small for it, or the crystal unstable. In a supercell of 150 atoms that repeats every 10.0 Å, the calculation gave −0.46 eV for the vacancy on C2, against graphite (space group P6_3/mmc). A lone vacancy's energy in this crystal may be very different, so nothing here counts as a value. A learned potential (PET-OMat) gave DFT its first guess."]}, "run_times": {"this_property": ["Choice of a supercell: 2 s on 16 vCPUs (AMD EPYC).", "The learned potential PET-OMat, relaxations of a supercell with a vacancy (149 atoms, 7 defect positions): 13 min on 16 vCPUs (AMD EPYC).", "r²SCAN+rVV10 relaxation in a fixed cell, 3 runs (6 k-points, spin-polarised): from 2.2 min (149 atoms, 7 steps) to 2.9 min (149 atoms, 14 steps) on 16 vCPUs (AMD EPYC), summing to 7.5 min.", "r²SCAN+rVV10 single point, 4 runs (spin-polarised): from 37 s (150 atoms, 6 k-points) to 1.9 min (149 atoms, 12 k-points) on 16 vCPUs (AMD EPYC), summing to 4.7 min.", "Together these used 6.7 vCPU-hours.", "Its runs, timed or not, include those on the perfect crystal, but not any shared ones behind its element's energy."]}}